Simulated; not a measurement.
{"formula": "Ta2N", "space_group": "P-31m", "property": "core-level shift in X-ray photoemission", "of": {"line": "Ta 4f", "reference": "tantalum, in space group 229"}, "method": {"name": "r²SCAN without spin–orbit coupling, with a core electron lifted to the Fermi level on one atom in a supercell of 54 atoms, and the valence electrons relaxed (ΔSCF). Our own script subtracts the reference crystal's result", "program": "VASP 6.6.1", "known_error": "In our tests on 43 lines of metals it missed the measured shifts by 0.3 eV on average, and Pd's and Pt's in intermetallics were about 0.6 too high."}, "notes": ["A positive shift is a higher binding energy than the reference's. The initial-state part is from the level's depth in the ground state, and the screening part is positive where the hole is screened less well than in the reference. Satellites, vibrations and surfaces are left out.", "The level's depth is from the crystal's own cell, and the screening part from two runs of the supercell with the same settings, with the hole and without. There the hole's atom is a species of its own, and the others may have softer PAW files.", "The reference was calculated at its measured structure."], "values": {"binding_energy_from_the_fermi_level_eV": 23.18, "binding_energy_shift_eV": 1.58, "initial_state_part_eV": 1.45, "screening_part_eV": 0.13, "counted_from": "the Fermi level", "reference_counted_from": "the Fermi level"}, "structure": {"cell": {"a": 5.292, "c": 4.928}, "sites": [["Ta", "6k", 0.3333, 0, 0.2466], ["N", "1a", 0, 0, 0], ["N", "2d", "1/3", "2/3", 0.5]], "relaxed_in": "r²SCAN", "starting_structure": "a calculated one from the Materials Project"}, "ground_state": {"method": "r²SCAN", "program": "our DFT code", "energy_above_hull_meV_per_atom": 0, "magnetic_order": "none"}, "run_times": {"this_property": ["VASP, r²SCAN ground state with its core levels, 2 runs: 19 s (1 atom, 23×23×23 k-mesh) and 56 s (9 atoms, 10×10×10 k-mesh) on 16 vCPUs.", "VASP, r²SCAN ΔSCF core-level binding energy from a ground state and a core-hole run, 2 runs: 5.0 min (27 atoms, 4×4×4 k-mesh) and 20 min (54 atoms, 48 k-points) on 16 vCPUs.", "Together these used 6.9 vCPU-hours.", "Its runs, timed or not, include those on its reference."]}}